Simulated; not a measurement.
{"formula": "Y2MgCoO6", "space_group": "P2_1/c", "property": "effective masses", "method": {"name": "r²SCAN+U without spin–orbit coupling or phonons, as the bare bands' conductivity masses, averaged over each edge's carriers at 300 K", "program": "The DFT code and BoltzTraP2 26.3.1"}, "notes": ["A carrier's mass is the harmonic mean over directions.", "The distance to the next band is the least at one k-point, among the states within 0.1 eV of the edge.", "The moments are held in their order, which a real crystal may have lost at 300 K. Another order, even of nearly the same energy, can halve or double a heavy mass.", "These masses can depend strongly on the U, and with the same U two codes differed by a quarter in one of our tests. Real carriers in such a crystal may hop as small polarons, which are left out.", "The remaining notes are on the crystal's structure and ground state.", "In our tests on oxides, the gap in r²SCAN with a U missed measured ones by 0.5 eV on average, and was about as often too wide as too narrow.", "r²SCAN+U can choose the wrong magnetic order, or give one to a crystal that really has none."], "caution": "Some of these results are doubtful; see the notes after them.", "structure": {"cell": {"a": 5.219, "b": 5.494, "c": 9.104, "beta": 124.88}, "sites": [["Y", "4e", 0.2659, 0.0667, 0.7488], ["Mg", "2a", 0, 0, 0], ["Co", "2d", 0.5, 0, 0.5], ["O", "4e", 0.1617, 0.0318, 0.2608], ["O", "4e", 0.2563, 0.6892, 0.0491], ["O", "4e", 0.3693, 0.2108, 0.054]], "relaxed_in": "r²SCAN+U (U = 2.3 eV on Co)", "starting_structure": "a calculated one from the Alexandria database"}, "values": {"electron_mass_mₑ": 5.0, "electron_masses_by_direction_mₑ": {"along b": 3.4, "at 19° from the normal to the bc plane": 3.6, "at 19° from c": 34}, "electron_density_of_states_mass_mₑ": 4.3, "effective_density_of_conduction_states_at_300_K_per_cm3": 2.2e+20, "distance_to_the_next_conduction_band_of_its_spin_eV": 0.07, "hole_mass_mₑ": 7.2, "hole_masses_by_direction_mₑ": {"at 23° from the normal to the bc plane": 5.3, "along b": 7.5, "at 3° from [10−1]": 11}, "hole_density_of_states_mass_mₑ": 7.8, "effective_density_of_valence_states_at_300_K_per_cm3": 5.4e+20, "distance_to_the_next_valence_band_of_its_spin_eV": 0.0}, "ground_state": {"method": "r²SCAN+U", "program": "dft", "energy_above_hull_meV_per_atom": 16, "magnetic_order": "antiferromagnetic"}, "notes_on_the_results": {"notes": ["The magnetic cell is twice as large as the crystal's primitive cell. That folds the bands, so the next band can be the same one, brought from another wavevector."], "on_the_method": {"known_error": "We have no test on magnets or on bands as narrow as its electrons' and holes', whose masses depend strongly on the functional and the U, and whose real carriers often hop as small polarons."}}, "run_times": {"this_property": ["r²SCAN+U single point with band energies, 7 runs (40 atoms, 96 k-points, spin-polarised): from 62 s (bands at 39 k-points) to 4.8 min (bands at 262 k-points) on 16 vCPUs (AMD EPYC), summing to 16 min.", "BoltzTraP2, band interpolation and Boltzmann transport (40 atoms, 32 bands, 516 irreducible k-points): 10 s on 4 vCPUs (Intel Xeon).", "Together these used 4.2 vCPU-hours."]}}